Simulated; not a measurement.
{"formula": "Rb2HgSeBr6", "space_group": "I4/mmm", "property": "band gap", "method": {"name": "HSE06, without phonons or spin–orbit coupling, but for the values that name the coupling", "program": "dft", "known_error": "In our tests on 150 semiconductors to which it gave 1 to 4 eV, HSE06 missed the measured gap by 0.3 eV on average, and was up to about 1 eV too narrow in ionic ones."}, "notes": ["HSE06's band edges were sought on its k-mesh, at points where the ground state's bands lie at or near their edges, and where its own levels pointed to a narrower gap. So a place that symmetry doesn't fix is usually taken from those bands, and is only rough.", "The change that spin–orbit coupling makes to the gap is from HSE06 made self-consistent with it.", "Coordinates of k are in the reciprocal axes of the conventional cell."], "structure": {"cell": {"a": 7.853, "c": 11.351}, "sites": [["Rb", "4d", 0, 0.5, 0.25], ["Hg", "2a", 0, 0, 0], ["Se", "2b", 0, 0, 0.5], ["Br", "4e", 0, 0, 0.2204], ["Br", "8h", 0.268, 0.268, 0]], "relaxed_in": "r²SCAN+rVV10", "starting_structure": "a calculated one from the Alexandria database"}, "values": {"band_gap_eV": 1.78, "gap_type": "indirect", "valence_top_at": "near k = (0, 0, 0.67)", "conduction_bottom_at": "near k = (0.46, 0, 0)", "least_direct_gap_eV": 1.87, "least_direct_gap_at": "near k = (0.57, 0, 0)", "band_gap_with_spin_orbit_eV": 1.78, "least_direct_gap_with_spin_orbit_eV": 1.89}, "ground_state": {"method": "r²SCAN+rVV10", "program": "dft", "energy_above_hull_meV_per_atom": 77, "band_gap_eV": 1.17, "band_gap_with_spin_orbit_eV": 1.18, "magnetic_order": "none"}, "run_times": {"this_property": ["HSE06 single point with band energies, 2 runs (10 atoms): 16 s (16 k-points, bands at 4 k-points) and 40 s (75 k-points, bands at 6 k-points) on 16 vCPUs (Intel Xeon).", "HSE06+SOC single point with band energies (10 atoms, 16 k-points, bands at 4 k-points): 2.2 min on 16 vCPUs (Intel Xeon).", "Together these used 51 vCPU-minutes."]}}